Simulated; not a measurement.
{"material": "amorphous P₀.₈Si₀.₂O₂.₄ on GaN", "family": "amorphous insulators on GaN and silicon carbide", "design": {"channel": "GaN", "host": "P", "guest": "Si", "share": 0.2, "nitrogen": 0}, "what": "one cell of amorphous P₀.₈Si₀.₂O₂.₄", "formula": "O84P28Si7", "method": "Quenched from the melt with the learned potential PET-MAD, which also gave the vibrations, and relaxed with its cell in r²SCAN (our DFT code). The gap with vibrations is from one snapshot, so its difference from the gap at rest is noisy. A gap is at Γ. It passes over one filled level for every 20 anions, and up to as many empty ones that are spread over fewer than ten atoms. The optical permittivity is from r²SCAN in VASP.", "check_against_measurements": {"summary": "Barriers for holes were compared with 18 photoemission values from three groups, mostly of simple oxides on GaN. A change of insulator within one group's values was 0.63 eV off, against 1.03 eV for predicting no change, but among the metal oxides alone it was hardly better than predicting no change. Barriers for electrons failed the same check (1.6 eV off, no better than no change), and oxynitrides, the interface's own dipole and the other properties are unchecked.", "properties": {"barrier for holes": {"bar": "missed, with an error in a change of 0.63 eV, where 0.5 was allowed and predicting no change gives 1.03", "least_change_taken_as_resolved": "0.65 eV"}}, "failed": {"barrier for electrons": "an error in a change of 1.63 eV, against a bar of 0.50 and 1.60 for predicting no change"}}, "known_limit": "Against 12 measured cases on GaN and SiC, ten of this method's conduction edges were within about 0.8 eV, as often high as low. MgO's was about 3 eV too low, and that of an oxide of Al and Ti 1.5 eV too high. So a change in the barrier for electrons between insulators was no better than predicting none.", "caveats": ["By our own rule, a cell is partly crystallised if its cations' strongest Bragg peak is over half a perfect crystal's. Glassy ones have 0.15 to 0.4 of it, and some lie between.", "The hybrid's gaps of these glasses can miss those of real films by about 2 eV either way. Silica's is 9.9 eV against a measured 8.9 (Afanas'ev and Stesmans, 2000), and MgO's barriers on GaN are 2.3 eV for holes and 0.1 for electrons, against a measured 1.2 and 2.8 (Supardan and colleagues, 2019)."], "quench_ps": 13.8, "partly_crystallised": false, "density_g_cm3": 1.843, "optical_permittivity_zz": 1.923, "gap_ev": {"r2scan": 4.893, "hse06": 6.012, "dielectric_dependent_pbe0": 9.672, "dielectric_dependent_pbe0_with_vibrations": 9.314}, "cations": {"P": {"anions_around": 4.0, "median_bond_angstrom": 1.575}, "Si": {"anions_around": 4.0, "median_bond_angstrom": 1.618}}, "largest_force_left_ev_angstrom": 0.077, "structure_from_learned_potential": {"lattice_angstrom": [[13.35, 0.0, 0.0], [0.0, 13.35, 0.0], [0.0, 0.0, 13.35]], "sites_fractional": [["O", 0.7766, 0.4117, 0.2686], ["P", 0.1983, 0.9369, 0.9997], ["O", 0.6113, 0.4595, 0.1803], ["O", 0.8581, 0.6509, 0.9135], ["P", 0.5523, 0.2597, 0.3237], ["O", 0.4224, 0.5282, 0.295], ["P", 0.7739, 0.6626, 0.8279], ["O", 0.7959, 0.1539, 0.0222], ["O", 0.921, 0.8305, 0.6371], ["P", 0.9605, 0.1058, 0.8083], ["O", 0.102, 0.0741, 0.2362], ["O", 0.2924, 0.9314, 0.0527], ["O", 0.5935, 0.2142, 0.2342], ["O", 0.1071, 0.3049, 0.9461], ["O", 0.0942, 0.2382, 0.3154], ["O", 0.8672, 0.2843, 0.1615], ["O", 0.8209, 0.1071, 0.2161], ["O", 0.6804, 0.6829, 0.2125], ["P", 0.9532, 0.7455, 0.7333], ["P", 0.7861, 0.1866, 0.9082], ["O", 0.1107, 0.9965, 0.0527], ["O", 0.4929, 0.0335, 0.4593], ["O", 0.7102, 0.756, 0.8662], ["O", 0.4692, 0.6083, 0.9206], ["O", 0.0782, 0.8875, 0.3335], ["P", 0.1514, 0.8216, 0.4182], ["O", 0.2047, 0.0899, 0.7328], ["O", 0.8322, 0.6479, 0.0963], ["P", 0.1804, 0.5673, 0.1284], ["P", 0.0339, 0.4877, 0.2799], ["O", 0.6096, 0.365, 0.3494], ["Si", 0.0854, 0.0953, 0.1184], ["O", 0.1448, 0.8331, 0.9784], ["P", 0.8473, 0.3978, 0.1718], ["Si", 0.6985, 0.6475, 0.3248], ["O", 0.1315, 0.7166, 0.3947], ["O", 0.1913, 0.4691, 0.0708], ["P", 0.0246, 0.8513, 0.2391], ["O", 0.1252, 0.0835, 0.4281], ["O", 0.7198, 0.8983, 0.4777], ["O", 0.991, 0.541, 0.3633], ["O", 0.0631, 0.1016, 0.8688], ["O", 0.6277, 0.9028, 0.3038], ["Si", 0.093, 0.7568, 0.0544], ["O", 0.7737, 0.0611, 0.5716], ["O", 0.7122, 0.5752, 0.8131], ["O", 0.3686, 0.4316, 0.1354], ["P", 0.1779, 0.0838, 0.8366], ["O", 0.0689, 0.8541, 0.5171], ["P", 0.6593, 0.4404, 0.2764], ["P", 0.1861, 0.2416, 0.9859], ["O", 0.957, 0.1126, 0.3438], ["O", 0.8044, 0.2263, 0.3682], ["O", 0.1238, 0.4132, 0.2956], ["O", 0.9668, 0.1156, 0.7009], ["P", 0.793, 0.9815, 0.8355], ["P", 0.4774, 0.1368, 0.4935], ["O", 0.2615, 0.3167, 0.3699], ["O", 0.2416, 0.8781, 0.436], ["O", 0.5167, 0.4528, 0.9767], ["O", 0.2845, 0.2985, 0.0183], ["O", 0.449, 0.4621, 0.7855], ["P", 0.6894, 0.8495, 0.3739], ["O", 0.2804, 0.59, 0.1834], ["O", 0.2016, 0.9795, 0.8886], ["O", 0.9565, 0.9212, 0.1909], ["O", 0.7938, 0.0339, 0.3792], ["O", 0.7427, 0.0876, 0.8575], ["O", 0.8366, 0.7012, 0.738], ["O", 0.7606, 0.9327, 0.7448], ["P", 0.7935, 0.9937, 0.4907], ["P", 0.1445, 0.3259, 0.3797], ["P", 0.6838, 0.8401, 0.945], ["O", 0.8099, 0.4485, 0.0841], ["O", 0.2317, 0.1606, 0.9112], ["O", 0.64, 0.6142, 0.034], ["O", 0.1629, 0.1822, 0.0838], ["O", 0.8044, 0.8303, 0.3283], ["O", 0.9152, 0.7555, 0.4642], ["P", 0.3418, 0.2283, 0.3427], ["Si", 0.299, 0.4159, 0.0354], ["O", 0.9614, 0.7494, 0.2765], ["P", 0.8791, 0.7445, 0.355], ["O", 0.7307, 0.277, 0.8905], ["O", 0.9087, 0.0064, 0.8506], ["O", 0.5842, 0.8807, 0.9358], ["O", 0.8216, 0.6463, 0.3464], ["O", 0.5577, 0.2089, 0.4267], ["O", 0.9037, 0.9407, 0.4894], ["O", 0.4375, 0.296, 0.3143], ["O", 0.4828, 0.1725, 0.597], ["O", 0.7743, 0.9189, 0.9355], ["O", 0.3701, 0.1828, 0.4451], ["O", 0.6595, 0.7372, 0.4001], ["O", 0.7124, 0.7945, 0.0506], ["O", 0.9572, 0.4312, 0.2101], ["P", 0.0762, 0.1219, 0.3401], ["P", 0.4443, 0.495, 0.8879], ["P", 0.3914, 0.5324, 0.1917], ["Si", 0.5316, 0.5677, 0.0211], ["O", 0.1018, 0.7977, 0.1698], ["O", 0.9805, 0.5481, 0.0201], ["O", 0.1033, 0.3465, 0.4771], ["O", 0.0184, 0.6722, 0.686], ["O", 0.9746, 0.1333, 0.0946], ["O", 0.3355, 0.4763, 0.9386], ["O", 0.663, 0.5359, 0.3487], ["P", 0.9584, 0.8471, 0.5331], ["P", 0.8409, 0.1323, 0.3291], ["O", 0.9779, 0.7355, 0.0273], ["O", 0.9008, 0.1893, 0.8693], ["P", 0.9154, 0.6349, 0.013], ["O", 0.4583, 0.5938, 0.118], ["Si", 0.7153, 0.6827, 0.097], ["Si", 0.8634, 0.1697, 0.1203], ["O", 0.9707, 0.8094, 0.8206], ["O", 0.0916, 0.5637, 0.2022], ["O", 0.3031, 0.166, 0.2625], ["O", 0.1612, 0.6539, 0.0566]]}, "structure_after_r2scan": {"lattice_angstrom": [[12.678, 0.435, 1.091], [0.435, 13.483, -1.317], [1.091, -1.317, 12.934]], "sites_fractional": [["O", 0.7607, 0.4406, 0.3133], ["P", 0.2214, 0.9041, 0.9574], ["O", 0.6197, 0.4639, 0.199], ["O", 0.9166, 0.6143, 0.8588], ["P", 0.55, 0.3084, 0.3687], ["O", 0.3883, 0.4838, 0.2686], ["P", 0.8268, 0.6522, 0.7984], ["O", 0.7847, 0.1287, 0.0798], ["O", 0.9146, 0.8487, 0.6546], ["P", 0.9267, 0.065, 0.8251], ["O", 0.1187, 0.082, 0.2343], ["O", 0.3276, 0.9248, 0.975], ["O", 0.6403, 0.2502, 0.2941], ["O", 0.0902, 0.2626, 0.9595], ["O", 0.0875, 0.26, 0.3272], ["O", 0.8533, 0.2921, 0.1789], ["O", 0.8277, 0.1334, 0.2751], ["O", 0.6721, 0.6905, 0.2113], ["P", 0.9942, 0.7516, 0.6889], ["P", 0.7568, 0.178, 0.9863], ["O", 0.1253, 0.9665, 0.043], ["O", 0.5198, 0.1144, 0.5079], ["O", 0.7848, 0.76, 0.8742], ["O", 0.4882, 0.5466, 0.8947], ["O", 0.068, 0.9105, 0.3276], ["P", 0.1494, 0.8519, 0.3982], ["O", 0.1701, 0.9974, 0.6888], ["O", 0.8374, 0.6498, 0.053], ["P", 0.1874, 0.5319, 0.0847], ["P", 0.0422, 0.4943, 0.2794], ["O", 0.5682, 0.4281, 0.389], ["Si", 0.0999, 0.081, 0.1148], ["O", 0.1941, 0.7904, 0.9509], ["P", 0.8519, 0.4077, 0.21], ["Si", 0.6749, 0.687, 0.3319], ["O", 0.142, 0.7444, 0.3599], ["O", 0.224, 0.4403, 0.9945], ["P", 0.0214, 0.8628, 0.2312], ["O", 0.1544, 0.1294, 0.427], ["O", 0.6757, 0.9571, 0.5116], ["O", 0.0004, 0.5881, 0.3512], ["O", 0.0335, 0.0436, 0.8683], ["O", 0.6216, 0.9495, 0.3232], ["Si", 0.12, 0.7339, 0.0284], ["O", 0.7203, 0.1098, 0.6462], ["O", 0.746, 0.5831, 0.7824], ["O", 0.3797, 0.3839, 0.0795], ["P", 0.1549, 0.0147, 0.8025], ["O", 0.0535, 0.8947, 0.5118], ["P", 0.6394, 0.4767, 0.3069], ["P", 0.1847, 0.197, 0.958], ["O", 0.968, 0.1292, 0.3849], ["O", 0.8142, 0.27, 0.4459], ["O", 0.1384, 0.426, 0.2988], ["O", 0.9388, 0.0686, 0.714], ["P", 0.7288, 0.9822, 0.8695], ["P", 0.4462, 0.206, 0.5305], ["O", 0.2489, 0.3334, 0.3989], ["O", 0.2396, 0.9101, 0.4106], ["O", 0.5884, 0.4112, 0.9229], ["O", 0.294, 0.2464, 0.9508], ["O", 0.5607, 0.4024, 0.7227], ["P", 0.6662, 0.9002, 0.3962], ["O", 0.2752, 0.5516, 0.1526], ["O", 0.1922, 0.9214, 0.848], ["O", 0.9494, 0.9283, 0.1931], ["O", 0.7888, 0.0793, 0.4408], ["O", 0.6896, 0.0959, 0.9273], ["O", 0.8941, 0.6787, 0.6988], ["O", 0.6935, 0.944, 0.771], ["P", 0.7548, 0.0406, 0.5466], ["P", 0.1298, 0.3586, 0.3926], ["P", 0.672, 0.8079, 0.9448], ["O", 0.8476, 0.4692, 0.1315], ["O", 0.2148, 0.1034, 0.8603], ["O", 0.65, 0.5951, 0.0168], ["O", 0.184, 0.1491, 0.0584], ["O", 0.7953, 0.8646, 0.3514], ["O", 0.9045, 0.7853, 0.465], ["P", 0.3436, 0.2413, 0.3452], ["Si", 0.332, 0.358, 0.9688], ["O", 0.9605, 0.7638, 0.264], ["P", 0.8684, 0.771, 0.3568], ["O", 0.7063, 0.2796, 0.0136], ["O", 0.8556, 0.9813, 0.8647], ["O", 0.5765, 0.7798, 0.9051], ["O", 0.8043, 0.6794, 0.3435], ["O", 0.5179, 0.2952, 0.4831], ["O", 0.8634, 0.9678, 0.5403], ["O", 0.4423, 0.3059, 0.3213], ["O", 0.3781, 0.2567, 0.6298], ["O", 0.6954, 0.9243, 0.9628], ["O", 0.3678, 0.1909, 0.4347], ["O", 0.6263, 0.7944, 0.4119], ["O", 0.682, 0.787, 0.0575], ["O", 0.9602, 0.4135, 0.2581], ["P", 0.0903, 0.1474, 0.3503], ["P", 0.5177, 0.429, 0.8344], ["P", 0.3857, 0.4863, 0.1594], ["Si", 0.5562, 0.5286, 0.9892], ["O", 0.1138, 0.7996, 0.1473], ["O", 0.0078, 0.5274, 0.978], ["O", 0.0591, 0.409, 0.4887], ["O", 0.0693, 0.7086, 0.5918], ["O", 0.981, 0.1257, 0.1146], ["O", 0.4116, 0.376, 0.8683], ["O", 0.6268, 0.5912, 0.3705], ["P", 0.9392, 0.8783, 0.5485], ["P", 0.8459, 0.1666, 0.3919], ["O", 0.0049, 0.7167, 0.9964], ["O", 0.8698, 0.1642, 0.9061], ["P", 0.9442, 0.6174, 0.9717], ["O", 0.4694, 0.5436, 0.0997], ["Si", 0.7093, 0.6773, 0.0854], ["Si", 0.8599, 0.1706, 0.165], ["O", 0.0122, 0.7964, 0.7953], ["O", 0.0872, 0.5129, 0.1592], ["O", 0.3156, 0.1825, 0.2496], ["O", 0.1771, 0.6243, 0.0357]]}, "run_times": ["r²SCAN and HSE06 on the channel's crystal in our DFT code (4 atoms): 11 s on 16 vCPUs (Intel Xeon).", "melt, quench and vibrations of the glass with PET-MAD, 6 runs (119 atoms): 2,525 to 2,698 s each on 4 vCPUs (AMD EPYC).", "r²SCAN relaxation of the glass in our DFT code, 6 runs (119 atoms): 355 to 2,141 s each on 16 vCPUs (AMD EPYC, Intel Xeon).", "levels of the glass in our DFT code, once with HSE06 and twice with dielectric-dependent PBE0, 6 runs (119 atoms): 327 to 801 s each on 16 vCPUs (AMD EPYC, Intel Xeon).", "melt and quench of the insulator on the channel with PET-MAD, 10 runs (296 atoms): 1,515 to 5,559 s each on 16 vCPUs (AMD EPYC).", "r²SCAN relaxation of the stack in our DFT code, 10 runs (386 atoms): 721 to 1,367 s each on 16 vCPUs (AMD EPYC, Intel Xeon)."]}